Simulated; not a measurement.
{"formula": "Ni", "space_group": "P6_3/mmc", "property": "electric field gradients and quadrupole couplings", "method": {"name": "r²SCAN", "program": "our DFT code", "known_error": "In our tests on 74 crystals, none a known magnet or with a U, 83 quadrupole couplings lay typically 10% from the measured ones, but small ones can be far off, and in four salts with nearly degenerate d orbitals Fe's Mössbauer splittings were mostly 1.6 to 3 times too large."}, "notes": ["The gradients are for atoms at rest. Vzz is the tensor's principal value of largest size. A coupling is the size of eQVzz/h, for the isotope's tabulated quadrupole moment Q (Stone, IAEA, INDC(NDS)-0833, 2021).", "The gradient at Ni is less sure than the known error says. In our repeats of gradients over 0.3 × 10²¹ V/m² that passed our other checks, our DFT code's and VASP's sizes differed by over a quarter at 17 of 48 sites of Ni and 12 of 44 of Ir, against 4% of all others.", "The gradients are those of the magnetic state, whose order, uneven filling of the orbitals or slight distortion can give a site a gradient or an asymmetry that the structure's symmetry forbids. Where it makes a site's atoms differ, the largest is given. An NQR line leaves out the hyperfine field of that order, which would split it.", "The remaining notes are on the crystal's structure and ground state.", "A real form can lie above another if it is made at high pressure or temperature. DFT can also misrank two forms, as r²SCAN puts rutile above anatase, and hcp Co above bcc.", "r²SCAN can give a metal moments that are too large, or that the real one lacks, and can choose the wrong order."], "structure": {"cell": {"a": 2.446, "c": 4.071}, "sites": [["Ni", "2c", "1/3", "2/3", 0.25]], "relaxed_in": "r²SCAN", "starting_structure": "a calculated one from the Materials Project"}, "values": {"sites": {"Ni": {"Vzz_1e21_V_per_m2": -1.18, "asymmetry": 0.0, "Vzz_axis": "along c", "isotope": "61Ni", "quadrupole_coupling_size_MHz": 4.63, "highest_NQR_line_MHz": 2.32}}}, "ground_state": {"method": "r²SCAN", "program": "our DFT code", "energy_above_hull_meV_per_atom": 47, "magnetic_order": "ferromagnetic"}, "notes_on_the_results": {"notes": ["By Löwdin's projections, Ni's d orbitals hold 8.80 electrons, and dxy + dx²−y² − (dxz + dyz)/2 − dz² is −0.04, with z along the axis of Vzz. These counts move charge from anions to cations, so they compare only between sites with like neighbours, and to about 0.03 electron. A positive imbalance makes Vzz more positive, but uneven p orbitals, which aren't counted, often outweigh it.", "The remaining notes are on the crystal's structure and ground state.", "The crystal lies 47 meV per atom above another structure of this formula, a measured one (COD 9013024) in space group Fm-3m."]}, "run_times": {"this_property": ["Our DFT code, r²SCAN single point with electric field gradients (2 atoms, 56,700 k-points, spin-polarised): 31 s on 16 vCPUs (AMD EPYC).", "Our DFT code, r²SCAN single point with electric field gradients (2 atoms, 21,780 k-points, spin-polarised): 37 s on 4 vCPUs (AMD EPYC).", "Our DFT code, r²SCAN single point (2 atoms, 11,664 k-points, spin-polarised): 27 s on 4 vCPUs (AMD EPYC).", "Together these used 13 vCPU-minutes."]}}